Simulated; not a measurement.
{"material": "Nb₃Ga on O-terminated diamond(110)", "family": "contacts to diamond", "design": {"semiconductor": "diamond", "face": "(110)", "contact": "Nb3Ga", "termination": "O"}, "name": "Nb₃Ga on O-terminated diamond(110)", "semiconductor": "diamond", "semiconductor_face": "(110)", "contact": "Nb3Ga", "contact_structure": "relaxed from COD 1522559", "contact_space_group": "Pm-3n", "spin": "none, so any magnetic order is left out", "terminating_element": "O", "segregated_element": null, "method": "Periodic cells of alternating semiconductor and contact, each with two interfaces and its own orientation of the contact, which takes the strain. The learned potential PET-MAD chose each cell's endings and arrangement. Our DFT code then relaxed all but the semiconductor's middle in r²SCAN (PAW, 480 eV). A barrier joins r²SCAN's Fermi level to the bulk's HSE06 band edges through the electrostatic potential in that middle, with spin–orbit coupling in the valence edge. It and the interface energy are means of the cell's two interfaces. The interface energy is against the bulk semiconductor and the strained contact, whose strain energy is the learned potential's, at the chemical potentials given, which are in the middle of any range that is left free, and against the pure element for any added atoms. That with no reservoir has each cell at the potentials that favour it least, of those that the two crystals allow. A relaxation has settled once its forces are under 0.12 eV/Å and the next step promises under 0.03 eV, or once they are under 0.35 eV/Å and two steps have gained under 0.03 eV.", "check_against_measurements": {"summary": "This method failed its comparison with measurements on such contacts. Against published hole barriers of 38 contacts on bare or terminated diamond, it was 0.62 eV off (root mean square), and 0.31 eV too high on average. The difference between two contacts or terminations was 0.66 eV off, which ties with the 0.67 eV of predicting none. Compounds and interface energies are unchecked. That comparison came before terminated faces were made to keep their order, and a rerun of most of those cases was no better. The calculated gap is 5.30 eV, against a measured 5.47 (as quoted by Baumann and Nemanich, Journal of Applied Physics 83, 2072, 1998). So these values are this method's, and aren't known to be a real contact's.", "properties": {}}, "notes": ["with one cell, the barrier is that of the arrangement found, and another search could give a different one", "the interface energy includes the added atoms' binding, against their own gas or crystal, so it can be negative", "every interface is clean and at 0 K; the search lets the outer 3 to 4 Å of each crystal mix, which for a reactive metal can take up most or all of the contact, as that may be only 11 Å thick", "the search is short and can miss the lowest arrangement, and the barriers have no image lowering or band bending", "the k-mesh is shifted to leave out the zone's centre, so states at a band's very edge aren't sampled; a negative barrier means that the Fermi level lies in the band, and its size is rough", "VASP supplied the band edges' small steps from the k-mesh to the true extrema, and the spin–orbit shift", "each face has one terminating atom for each of its outer atoms, and the search favoured arrangements that keep that layer on it under the contact"], "caution": "Some of these results are doubtful; see the notes after them.", "electron_barrier_eV": 3.23, "hole_barrier_eV": 2.07, "hse06_band_gap_eV": 5.3, "interface_energy_J_per_m2": -4.35, "interface_energy_with_no_reservoir_J_per_m2": -4.28, "values_are": "means over the cells", "cells_without_a_result": 0, "barrier_standard_error_eV": 0.52, "barrier_standard_error_is": "from the 0.52 eV by which such a contact's cells usually scatter", "chemical_potentials_against_the_elements_eV": {"C": 0.0, "Nb": -0.16, "Ga": -0.47}, "cells": [{"contact_face": "(110)", "contact_strains_percent": [-2.4, -2.4], "area_angstrom2": 35.9, "formula": "C112Ga6Nb20O16", "electron_barrier_eV": 3.23, "hole_barrier_eV": 2.07, "interface_energy_J_per_m2": -4.35, "rough_electron_barriers_at_the_semiconductors_upper_and_lower_faces_from_the_field_in_its_middle_eV": [2.96, 3.5], "k_mesh": [6, 4, 1], "largest_force_eV_per_angstrom": 0.328, "relaxation_settled": true, "thickest_mixed_layer_angstrom": 0.0, "contact_atoms": 26, "contact_atoms_over_3.6_angstrom_from_the_semiconductors": 18, "structure_from_the_learned_potential": {"lattice_angstrom": [[5.035, 0.0, 0.0], [0.0, 7.121, 0.0], [1.248, -0.098, 32.604]], "species": ["Nb", "Nb", "Ga", "Ga", "Nb", "Nb", "Nb", "Nb", "O", "O", "O", "O", "O", "O", "O", "O", "C", "C", "C", "C", "C", "C", "C", "C", "C", "C", "C", "C", "C", "C", "C", "C", "C", "C", "C", "C", "C", "C", "C", "C", "C", "C", "C", "C", "C", "C", "C", "C", "C", "C", "C", "C", "C", "C", "C", "C", "C", "C", "C", "C", "C", "C", "C", "C", "C", "C", "C", "C", "C", "C", "C", "C", "C", "C", "C", "C", "C", "C", "C", "C", "C", "C", "C", "C", "C", "C", "C", "C", "C", "C", "C", "C", "C", "C", "C", "C", "C", "C", "C", "C", "C", "C", "C", "C", "C", "C", "C", "C", "C", "C", "C", "C", "C", "C", "C", "C", "C", "C", "C", "C", "C", "C", "C", "C", "C", "C", "C", "C", "O", "O", "O", "O", "O", "O", "Nb", "Nb", "Nb", "O", "O", "Nb", "Ga", "Ga", "Nb", "Nb", "Nb", "Nb", "Nb", "Nb", "Ga", "Ga", "Nb", "Nb", "Nb", "Nb"], "cartesian_positions_angstrom": [[3.78, 3.677, -14.628], [1.26, 5.59, -14.606], [1.265, 2.816, -13.8], [3.781, 6.456, -13.771], [3.774, 1.898, -12.301], [1.261, 0.225, -12.216], [2.52, 4.619, -11.933], [5.035, 4.62, -11.932], [5.029, 2.837, -10.995], [2.526, 2.838, -10.993], [0.009, 6.348, -10.894], [2.507, 6.347, -10.893], [3.772, 0.995, -10.532], [1.256, 1.009, -10.491], [3.778, 4.521, -10.347], [1.261, 4.487, -10.335], [5.03, 2.605, -9.498], [2.521, 2.606, -9.498], [0.01, 6.171, -9.44], [2.51, 6.17, -9.441], [3.775, 1.759, -9.421], [1.258, 1.773, -9.411], [3.778, 5.352, -9.306], [1.26, 5.333, -9.301], [5.041, 0.024, -8.217], [2.519, 0.027, -8.223], [2.522, 3.569, -8.208], [5.036, 3.572, -8.209], [3.78, 0.889, -8.178], [1.26, 0.896, -8.168], [3.778, 4.446, -8.121], [1.263, 4.439, -8.118], [5.037, 2.664, -6.94], [2.52, 2.661, -6.938], [0.001, 6.227, -6.928], [2.517, 6.233, -6.93], [3.78, 1.775, -6.925], [1.26, 1.779, -6.921], [1.26, 5.335, -6.896], [3.776, 5.34, -6.896], [5.038, 3.56, -5.666], [0.0, 0.003, -5.671], [1.258, 0.891, -5.665], [3.775, 0.889, -5.663], [2.516, 0.002, -5.668], [2.521, 3.563, -5.67], [3.779, 4.453, -5.653], [1.261, 4.452, -5.648], [2.521, 2.669, -4.41], [5.038, 2.666, -4.407], [0.002, 6.229, -4.407], [2.522, 6.227, -4.406], [1.262, 1.78, -4.406], [3.78, 1.781, -4.406], [3.78, 5.339, -4.4], [1.261, 5.342, -4.398], [0.0, 0.0, -3.147], [3.777, 4.451, -3.147], [0.0, 3.561, -3.147], [3.777, 0.89, -3.147], [2.518, 0.0, -3.147], [1.259, 4.451, -3.147], [2.518, 3.561, -3.147], [1.259, 0.89, -3.147], [1.259, 1.78, -1.888], [0.0, 6.231, -1.888], [1.259, 5.341, -1.888], [0.0, 2.67, -1.888], [3.777, 1.78, -1.888], [2.518, 6.231, -1.888], [3.777, 5.341, -1.888], [2.518, 2.67, -1.888], [2.518, 3.561, -0.629], [1.259, 0.89, -0.629], [2.518, 0.0, -0.629], [1.259, 4.451, -0.629], [0.0, 3.561, -0.629], [3.777, 0.89, -0.629], [0.0, 0.0, -0.629], [3.777, 4.451, -0.629], [3.777, 5.341, 0.629], [2.518, 2.67, 0.629], [3.777, 1.78, 0.629], [2.518, 6.231, 0.629], [1.259, 5.341, 0.629], [0.0, 2.67, 0.629], [1.259, 1.78, 0.629], [0.0, 6.231, 0.629], [0.0, 0.0, 1.888], [3.777, 4.451, 1.888], [0.0, 3.561, 1.888], [3.777, 0.89, 1.888], [2.518, 0.0, 1.888], [1.259, 4.451, 1.888], [2.518, 3.561, 1.888], [1.259, 0.89, 1.888], [1.259, 1.78, 3.147], [0.0, 6.231, 3.147], [1.259, 5.341, 3.147], [0.0, 2.67, 3.147], [3.777, 1.78, 3.147], [2.518, 6.231, 3.147], [3.777, 5.341, 3.147], [2.518, 2.67, 3.147], [2.519, 3.58, 4.38], [5.032, 3.575, 4.378], [3.785, 0.873, 4.385], [1.265, 0.872, 4.389], [2.526, 7.109, 4.414], [3.779, 4.467, 4.423], [1.253, 4.466, 4.428], [5.041, 7.1, 4.427], [3.779, 1.789, 5.585], [5.044, 2.647, 5.609], [1.268, 1.778, 5.592], [2.518, 2.653, 5.615], [3.776, 5.354, 5.754], [1.255, 5.352, 5.754], [5.032, 6.215, 5.776], [2.517, 6.216, 5.764], [0.003, 3.547, 6.733], [2.518, 3.552, 6.741], [3.786, 0.985, 6.846], [1.254, 0.982, 6.857], [2.52, 0.111, 6.94], [5.036, 0.112, 6.969], [3.779, 4.248, 6.997], [1.26, 4.249, 7.0], [3.776, 1.832, 7.921], [1.253, 1.836, 7.926], [3.792, 4.663, 8.361], [1.233, 4.656, 8.365], [-0.007, 6.842, 8.334], [2.512, 6.821, 8.334], [3.759, 0.887, 9.636], [1.268, 0.887, 9.639], [2.513, 5.275, 9.873], [2.514, 2.593, 9.87], [-0.005, 2.388, 10.35], [-0.003, 4.27, 9.915], [-0.006, 6.397, 11.623], [2.511, 2.767, 11.758], [2.51, -0.011, 12.404], [-0.006, 1.995, 12.429], [1.248, 4.56, 13.322], [3.78, 4.557, 13.325], [-0.003, 0.084, 14.298], [2.513, 1.827, 14.277], [2.514, 6.314, 15.218], [-0.003, 2.747, 15.2], [-0.005, 5.41, 16.158], [2.514, 3.658, 16.138], [1.25, 0.971, 17.092], [3.774, 0.969, 17.089]]}, "structure_relaxed_in_r2scan": {"lattice_angstrom": [[5.035, 0.0, 0.0], [0.0, 7.121, 0.0], [1.257, -0.082, 32.506]], "species": ["Nb", "Nb", "Ga", "Ga", "Nb", "Nb", "Nb", "Nb", "O", "O", "O", "O", "O", "O", "O", "O", "C", "C", "C", "C", "C", "C", "C", "C", "C", "C", "C", "C", "C", "C", "C", "C", "C", "C", "C", "C", "C", "C", "C", "C", "C", "C", "C", "C", "C", "C", "C", "C", "C", "C", "C", "C", "C", "C", "C", "C", "C", "C", "C", "C", "C", "C", "C", "C", "C", "C", "C", "C", "C", "C", "C", "C", "C", "C", "C", "C", "C", "C", "C", "C", "C", "C", "C", "C", "C", "C", "C", "C", "C", "C", "C", "C", "C", "C", "C", "C", "C", "C", "C", "C", "C", "C", "C", "C", "C", "C", "C", "C", "C", "C", "C", "C", "C", "C", "C", "C", "C", "C", "C", "C", "C", "C", "C", "C", "C", "C", "C", "C", "O", "O", "O", "O", "O", "O", "Nb", "Nb", "Nb", "O", "O", "Nb", "Ga", "Ga", "Nb", "Nb", "Nb", "Nb", "Nb", "Nb", "Ga", "Ga", "Nb", "Nb", "Nb", "Nb"], "cartesian_positions_angstrom": [[3.781, 3.61, -14.581], [1.257, 5.55, -14.569], [1.264, 2.803, -13.754], [3.774, 6.362, -13.706], [3.777, 1.858, -12.269], [1.259, 0.154, -12.281], [2.52, 4.565, -11.926], [5.035, 4.565, -11.927], [5.035, 2.787, -10.976], [2.518, 2.785, -10.975], [-0.01, 6.325, -10.96], [2.528, 6.325, -10.959], [3.777, 0.944, -10.476], [1.259, 0.922, -10.433], [3.778, 4.483, -10.335], [1.26, 4.475, -10.333], [5.033, 2.593, -9.487], [2.52, 2.592, -9.487], [0.006, 6.18, -9.456], [2.513, 6.18, -9.456], [3.777, 1.745, -9.408], [1.258, 1.743, -9.412], [3.777, 5.356, -9.323], [1.26, 5.348, -9.321], [5.038, 0.019, -8.219], [2.518, 0.018, -8.218], [2.52, 3.569, -8.222], [5.035, 3.569, -8.22], [3.777, 0.881, -8.17], [1.26, 0.886, -8.158], [3.778, 4.446, -8.131], [1.26, 4.441, -8.13], [5.037, 2.663, -6.94], [2.518, 2.663, -6.94], [0.001, 6.224, -6.933], [2.518, 6.224, -6.932], [3.777, 1.776, -6.927], [1.261, 1.774, -6.924], [1.259, 5.332, -6.903], [3.778, 5.332, -6.9], [5.038, 3.568, -5.674], [0.001, 0.007, -5.675], [1.259, 0.9, -5.659], [3.778, 0.898, -5.662], [2.519, 0.01, -5.674], [2.518, 3.564, -5.672], [3.776, 4.454, -5.647], [1.261, 4.456, -5.65], [2.52, 2.672, -4.41], [5.037, 2.675, -4.412], [0.002, 6.237, -4.41], [2.517, 6.238, -4.41], [1.26, 1.786, -4.403], [3.779, 1.784, -4.404], [3.777, 5.347, -4.399], [1.26, 5.344, -4.399], [0.0, 0.0, -3.147], [3.777, 4.451, -3.147], [0.0, 3.561, -3.147], [3.777, 0.89, -3.147], [2.518, 0.0, -3.147], [1.259, 4.451, -3.147], [2.518, 3.561, -3.147], [1.259, 0.89, -3.147], [1.259, 1.78, -1.888], [0.0, 6.231, -1.888], [1.259, 5.341, -1.888], [0.0, 2.67, -1.888], [3.777, 1.78, -1.888], [2.518, 6.231, -1.888], [3.777, 5.341, -1.888], [2.518, 2.67, -1.888], [2.518, 3.561, -0.629], [1.259, 0.89, -0.629], [2.518, 0.0, -0.629], [1.259, 4.451, -0.629], [0.0, 3.561, -0.629], [3.777, 0.89, -0.629], [0.0, 0.0, -0.629], [3.777, 4.451, -0.629], [3.777, 5.341, 0.629], [2.518, 2.67, 0.629], [3.777, 1.78, 0.629], [2.518, 6.231, 0.629], [1.259, 5.341, 0.629], [0.0, 2.67, 0.629], [1.259, 1.78, 0.629], [0.0, 6.231, 0.629], [0.0, 0.0, 1.888], [3.777, 4.451, 1.888], [0.0, 3.561, 1.888], [3.777, 0.89, 1.888], [2.518, 0.0, 1.888], [1.259, 4.451, 1.888], [2.518, 3.561, 1.888], [1.259, 0.89, 1.888], [1.259, 1.78, 3.147], [0.0, 6.231, 3.147], [1.259, 5.341, 3.147], [0.0, 2.67, 3.147], [3.777, 1.78, 3.147], [2.518, 6.231, 3.147], [3.777, 5.341, 3.147], [2.518, 2.67, 3.147], [2.516, 3.581, 4.38], [5.037, 3.572, 4.379], [3.778, 0.877, 4.389], [1.261, 0.877, 4.389], [2.518, 7.108, 4.424], [3.779, 4.461, 4.43], [1.254, 4.463, 4.433], [5.038, 7.107, 4.427], [3.774, 1.796, 5.587], [5.034, 2.668, 5.602], [1.261, 1.798, 5.583], [2.519, 2.673, 5.603], [3.782, 5.333, 5.755], [1.26, 5.336, 5.757], [5.038, 6.214, 5.772], [2.522, 6.208, 5.769], [-0.0, 3.541, 6.771], [2.518, 3.546, 6.777], [3.777, 0.985, 6.845], [1.257, 0.987, 6.843], [2.516, 0.108, 6.938], [5.037, 0.122, 6.95], [3.778, 4.228, 7.071], [1.257, 4.228, 7.071], [3.776, 1.832, 7.904], [1.256, 1.832, 7.905], [3.795, 4.641, 8.403], [1.241, 4.641, 8.403], [0.001, 6.844, 8.3], [2.515, 6.818, 8.342], [3.768, 0.849, 9.64], [1.266, 0.85, 9.64], [2.518, 5.27, 9.899], [2.517, 2.532, 9.918], [-0.001, 2.313, 10.322], [0.0, 4.202, 9.976], [-0.002, 6.367, 11.551], [2.517, 2.712, 11.768], [2.517, -0.046, 12.431], [-0.001, 1.907, 12.382], [1.245, 4.537, 13.262], [3.789, 4.537, 13.262], [-0.001, 0.02, 14.23], [2.518, 1.754, 14.26], [2.516, 6.265, 15.199], [0.0, 2.708, 15.177], [-0.002, 5.36, 16.128], [2.518, 3.604, 16.085], [1.274, 0.913, 17.128], [3.76, 0.913, 17.109]]}}], "notes_on_the_results": {"notes": ["in cell 1 some or most of the terminating atoms have left the carbon, so the face is no longer as it's named", "the search could add or remove atoms at the chemical potentials given, as if from a reservoir, and the interface energy includes what that gained; had the two crystals been their only source, with pure elements left over, the same cells would give −4.28 J/m², or less if those elements reacted in turn"]}, "run_times": ["structure search with the learned potential PET-MAD, 3 runs (154 to 270 atoms): 1,393 to 2,600 s each on 16 vCPUs (AMD EPYC).", "r²SCAN relaxation in our DFT code (154 atoms): 260 s on 16 vCPUs (AMD EPYC).", "r²SCAN single point in our DFT code (154 atoms): 347 s on 16 vCPUs (AMD EPYC)."]}